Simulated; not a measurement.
{"material": "amorphous Ge₂₈Si₈Te₆₄", "family": "selector and phase-change alloys", "design": {"base": "Te", "second": "Ge", "second_percent": 28, "third": "Si", "third_percent": 8, "fourth": null, "fourth_percent": 0}, "nominal_atomic_percent": {"Ge": 28.0, "Si": 8.0, "Te": 64.0}, "method": "One cell of this glass, which learned potentials quenched from the melt and DFT then relaxed. One cell's values scatter about the glass's. The melts were cooled under a load, which was chosen to bring six trial glasses near their measured densities. So fast a quench leaves more disorder than a real glass has, and the composition may really crystallise or unmix. VASP then calculated the cells in r²SCAN+rVV10 at one k-point, without spin. A cell counts as relaxed if no force is over 0.15 eV/Å. A learned potential proposes how the ions follow a strain or a field, and directions in which it slides are pinned. That can leave one cell's modulus a fifth too high. The moduli are Voigt's averages, an upper bound. Neighbours are counted within 0.4 Å of the sum of their covalent radii but not across four-membered rings, and their means are over the atoms. The mean bond length averages each kind of bond's median. The formation energy is from the elements' crystals and molecules, whose runs had their own cutoff and k-meshes, with no correction. The electrons' responses are plain r²SCAN's. The spectrum is of independent electrons on a finer mesh, with the empty bands raised by HSE06's shift. Tauc's line is fitted where α is 100,000 to 400,000 per cm. The index is at 1550 nm, from that spectrum alone. The index leaves out the defects' absorption, below the Tauc gap or under 0.25 eV in r²SCAN. A nearly gapless cell's index can be a fifth from the others'.", "check_against_measurements": {"summary": "Against measurements on chalcogenide films and glasses, this method's mean error, and its root-mean-square error in a change, were: density 3% low and 4% (32 cases, and 1 with no value); Young's modulus 14% low and 20% (32 cases); index 7% high and 11% (18 cases); dielectric constant κ 4% high and 24% (8 cases, and 2 with no value); Tauc gap 22% low and 29% (27 cases). Over amorphous materials of all sorts, they were 1% high and 2% for 50 bond lengths, and 1% high and 13% for 53 coordination numbers. Between like materials the Tauc gap did no better than predicting no change. There were too few cases to judge dielectric constant κ. No formation energy or thermal conductivity was compared.", "properties": {"density": {"bar": "met", "least_change_taken_as_resolved": "10%"}, "Young's modulus": {"bar": "missed, with an error in a change of 20%, against a bar of 13% and 44% for predicting no change", "least_change_taken_as_resolved": "22%"}, "refractive index": {"bar": "missed, with an error in a change of 11%, against a bar of 3.5% and 22% for predicting no change", "least_change_taken_as_resolved": "13%"}, "mean bond length": {"bar": "missed, with an error in a change of 2.7% among films, against a bar of 2% and 22% for predicting no change", "least_change_taken_as_resolved": "4%"}, "mean coordination number": {"bar": "missed, with an error in a change of 13% (15% among films), against a bar of 10% and 69% for predicting no change", "least_change_taken_as_resolved": "17%"}}, "failed": {"Tauc gap, between like materials": "an error in a change of 29%, against a bar of 9% and 24% for predicting no change"}}, "atoms_in_the_cell": {"Ge": 28, "Si": 8, "Te": 64}, "density_g_per_cm3": 5.094, "youngs_modulus_gpa": 21.511, "mean_coordination": 2.68, "mean_bond_length_angstrom": 2.619, "formation_energy_ev_per_atom": 0.053, "static_dielectric_constant": 21.275, "refractive_index": 3.948, "tauc_gap_ev": 0.562, "bulk_modulus_gpa": 15.396, "shear_modulus_gpa": 8.488, "electronic_dielectric_constant": 12.742, "hse06_gap_between_levels_at_gamma_ev": 0.655, "failures": [], "structure_from_the_learned_potential": {"cubic_cell_side_angstrom": 14.933, "positions_angstrom": {"Ge": [[2.363, 6.702, 5.791], [6.63, 14.006, 2.191], [14.408, 10.463, 5.013], [3.366, 5.818, 1.303], [4.093, 8.637, 8.551], [12.6, 1.396, 1.935], [3.278, 2.362, 5.03], [0.479, 9.74, 7.196], [11.227, 4.739, 3.532], [14.585, 13.302, 1.309], [4.158, 13.829, 14.486], [12.574, 7.231, 6.385], [10.345, 13.734, 8.17], [2.596, 14.787, 4.164], [0.357, 1.217, 10.747], [14.595, 2.085, 0.523], [4.252, 6.669, 12.904], [0.212, 14.134, 3.586], [0.066, 10.855, 0.834], [7.416, 14.918, 13.817], [12.598, 13.019, 11.079], [4.606, 6.551, 4.625], [8.097, 12.2, 5.95], [0.639, 4.691, 3.318], [11.722, 7.442, 11.168], [3.488, 5.518, 10.736], [8.567, 2.484, 11.265], [9.651, 10.384, 9.878]], "Si": [[6.731, 9.177, 4.11], [9.124, 3.662, 8.322], [10.855, 5.166, 8.06], [0.919, 3.237, 12.04], [8.017, 0.9, 5.864], [4.233, 10.393, 11.975], [12.159, 9.717, 13.831], [2.308, 0.545, 8.113]], "Te": [[3.973, 13.174, 2.279], [2.958, 9.515, 6.321], [6.299, 1.392, 0.733], [14.666, 7.362, 7.94], [5.717, 4.82, 14.11], [12.061, 13.882, 1.25], [13.012, 0.537, 11.885], [13.844, 1.426, 4.205], [9.487, 12.929, 3.863], [10.011, 0.422, 13.906], [5.854, 8.728, 12.98], [10.33, 1.723, 9.408], [13.054, 7.415, 13.399], [4.949, 4.035, 3.732], [13.406, 12.978, 8.571], [12.152, 5.037, 10.229], [9.52, 3.109, 13.586], [5.822, 11.304, 5.137], [0.907, 14.863, 14.576], [2.631, 13.524, 6.517], [1.892, 3.081, 1.666], [7.674, 4.67, 10.132], [6.43, 9.703, 8.842], [9.979, 12.939, 10.895], [3.087, 2.813, 13.306], [10.313, 2.678, 2.109], [0.714, 11.389, 9.195], [4.865, 8.294, 2.626], [0.089, 1.8, 8.215], [2.382, 14.502, 10.474], [13.877, 3.658, 13.512], [12.811, 8.538, 4.143], [10.384, 0.306, 5.257], [12.472, 4.517, 6.138], [0.902, 5.355, 10.681], [2.733, 11.621, 13.53], [1.533, 7.101, 3.135], [8.691, 9.874, 2.742], [4.364, 6.071, 8.33], [9.954, 7.172, 3.209], [4.215, 3.028, 10.778], [2.124, 7.131, 14.25], [7.787, 3.386, 6.226], [12.357, 10.275, 1.36], [6.827, 7.346, 5.894], [13.351, 5.035, 2.056], [4.224, 2.121, 7.543], [7.581, 14.11, 7.766], [6.767, 0.591, 11.372], [6.61, 12.509, 14.23], [8.02, 6.252, 14.796], [9.171, 7.572, 11.773], [1.204, 3.934, 5.754], [9.659, 9.836, 13.346], [1.399, 10.714, 3.326], [10.168, 7.464, 7.43], [5.54, 11.839, 10.359], [13.447, 12.852, 5.174], [2.531, 9.043, 10.607], [10.122, 11.069, 7.159], [13.78, 11.44, 12.841], [6.044, 0.45, 4.473], [12.232, 9.613, 9.832], [7.859, 5.472, 2.545]]}}, "structure_relaxed_by_dft": {"cubic_cell_side_angstrom": 15.034, "positions_angstrom": {"Ge": [[2.327, 6.72, 5.95], [6.613, 14.159, 2.29], [14.479, 10.599, 5.042], [3.333, 5.878, 1.271], [4.167, 8.784, 8.687], [12.709, 1.449, 1.886], [3.271, 2.408, 5.054], [0.444, 9.785, 7.216], [11.349, 4.767, 3.471], [14.76, 13.434, 1.337], [4.176, 13.989, 14.637], [12.543, 7.373, 6.454], [10.471, 13.667, 8.088], [2.594, 14.962, 4.25], [0.249, 1.244, 10.806], [14.713, 2.207, 0.494], [4.26, 6.834, 13.05], [0.243, 14.341, 3.598], [0.07, 10.949, 0.835], [7.42, 0.011, 14.025], [12.668, 13.161, 11.151], [4.553, 6.602, 4.697], [8.182, 12.129, 5.914], [0.682, 4.732, 3.325], [11.82, 7.469, 11.138], [3.748, 5.613, 10.876], [8.667, 2.347, 11.287], [9.728, 10.47, 9.984]], "Si": [[6.698, 9.234, 4.084], [9.292, 3.528, 8.311], [10.972, 5.105, 8.089], [0.995, 3.228, 12.026], [8.151, 0.773, 5.867], [4.221, 10.523, 12.136], [12.247, 9.807, 13.848], [2.19, 0.586, 8.134]], "Te": [[3.92, 13.403, 2.408], [2.95, 9.502, 6.406], [6.275, 1.451, 0.805], [14.685, 7.391, 7.94], [5.618, 4.99, 14.44], [12.222, 13.999, 1.276], [13.05, 0.576, 12.022], [13.919, 1.478, 4.186], [9.592, 12.751, 3.788], [10.02, 0.41, 14.121], [5.855, 8.894, 13.185], [10.407, 1.566, 9.428], [13.126, 7.492, 13.396], [4.983, 4.068, 3.789], [13.487, 13.059, 8.642], [12.32, 5.034, 10.238], [9.566, 3.065, 13.602], [5.829, 11.345, 5.174], [0.911, 0.013, 14.678], [2.63, 13.667, 6.563], [1.909, 3.108, 1.655], [7.788, 4.538, 10.103], [6.473, 9.944, 9.059], [10.045, 13.034, 10.926], [3.168, 2.72, 13.256], [10.39, 2.692, 2.137], [0.73, 11.528, 9.147], [4.771, 8.36, 2.68], [14.936, 1.721, 8.262], [2.318, 14.669, 10.5], [14.186, 3.877, 13.588], [12.699, 8.765, 4.264], [10.464, 0.121, 5.188], [12.562, 4.662, 6.069], [1.188, 5.255, 10.533], [2.733, 11.767, 13.7], [1.442, 7.203, 3.367], [8.64, 9.921, 2.684], [4.796, 6.27, 8.577], [10.03, 7.078, 3.273], [4.81, 3.232, 11.067], [2.068, 7.206, 14.338], [7.911, 3.255, 6.248], [12.434, 10.346, 1.283], [6.86, 7.389, 5.839], [13.496, 5.124, 2.016], [4.036, 2.231, 7.587], [7.723, 14.061, 7.747], [6.857, 0.468, 11.503], [6.578, 12.629, 14.39], [8.047, 6.245, 15.025], [9.295, 7.465, 11.88], [1.145, 3.843, 5.748], [9.764, 9.896, 13.188], [1.332, 10.683, 3.29], [10.153, 7.389, 7.62], [5.42, 12.025, 10.465], [13.625, 13.042, 5.201], [2.574, 9.108, 10.751], [10.184, 11.014, 7.188], [13.867, 11.529, 12.854], [6.063, 0.446, 4.594], [12.315, 9.677, 9.804], [7.838, 5.468, 2.665]]}}, "run_times": ["melt and quench on a learned NEP in LAMMPS, and an anneal on PET-MAD-S 1.6, 6 runs (100 atoms): 968 to 1,077 s each on 4 vCPUs (AMD EPYC).", "r²SCAN+rVV10 relaxation in VASP, 6 runs (100 atoms): 743 to 1,691 s each on 16 vCPUs (AMD EPYC).", "r²SCAN response to a field in VASP, 3 runs (100 atoms): 1,700 to 3,333 s each on 16 vCPUs (AMD EPYC, Intel Xeon).", "r²SCAN+rVV10 force constants in VASP, 3 runs (100 atoms): 490 to 1,037 s each on 16 vCPUs (AMD EPYC, Intel Xeon).", "r²SCAN+rVV10 elastic constants in VASP, 6 runs (100 atoms): 931 to 1,288 s each on 16 vCPUs (AMD EPYC, Intel Xeon).", "HSE06 levels in VASP, 4 runs (100 atoms): 154 to 281 s each on 16 vCPUs (AMD EPYC, Intel Xeon).", "r²SCAN optical spectrum in VASP, 4 runs (100 atoms): 545 to 1,308 s each on 16 vCPUs (AMD EPYC, Intel Xeon).", "r²SCAN response to a field in VASP, with no result: 4,428 s on 16 vCPUs (Intel Xeon)."]}